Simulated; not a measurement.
{"series": "dissociative adsorption, as the reaction changes (crystal: Si; face: (001)-2×1; cover of the other sites: H; at neighbouring atoms of two dimers in one row (bare Si and bare Ge))", "what_changes": "the reaction", "about": "These values are gathered from the members' own records, and the series may have further members that aren't given here. A pair of members is compared in the methods that have both. The methods disagree on it if two put it in opposite orders, each by more than any stated margin, and it's otherwise too close to tell if one is within that margin. Signs are counted likewise. A percentage is null where the mean size is within the margin. Agreement between methods doesn't show that they're right.", "quantities": [{"quantity": "the barrier from the lowest earlier minimum on the surface to the saddle, in eV", "methods_and_checks": ["Plane-wave PAW DFT on slabs in the DFT code, with no zero-point terms. A learned potential proposed the structures, r²SCAN+rVV10 converged them, and any other method is a single point on those. This sort of step missed our check against measurements. Against 3 measured activation energies of hydrides' and HCl's sticking on Si(001) and Ge(001), with zero-point terms added and the lowest of our mechanisms for each, r²SCAN+rVV10 was off by 0.33 eV on average (98% of their mean size), and too low in each. On the same structures the error was 0.26 eV (77%) in HSE06-D3(BJ), 0.21 eV (62%) in rev-vdW-DF2, 0.19 eV (57%) in RPBE. An apparent activation energy of sticking is only a rough measure of the saddle's energy from the gas. RPBE has no dispersion term, so can put a state that dispersion binds, as it does a large adsorbed molecule, far too high. The methods' agreement is therefore also counted without it."], "members": [{"member": "BCl₃(g) → BCl₂* + Cl*", "note": "A path with no barrier was found."}, {"member": "Ga(CH₃)₃(g) → Ga(CH₃)₂* + CH₃*", "note": "A path with no barrier was found."}, {"member": "GaCl₃(g) → GaCl₂* + Cl*", "note": "A path with no barrier was found."}, {"member": "GeCl₄(g) → GeCl₃* + Cl*", "note": "Its own record lists a doubt. Its reaction energy is for the product in which GeCl₃ goes to the Ge atom and Cl to the Si atom, and its other values are for a path on which GeCl₃ goes to the Si atom and Cl to the Ge atom.", "r²SCAN+rVV10": 0.19, "HSE06-D3(BJ)": 0.23, "rev-vdW-DF2": 0.1, "RPBE": 0.42}, {"member": "Ge₂H₆(g) → GeH₃* + GeH₃*", "r²SCAN+rVV10": 0.57, "HSE06-D3(BJ)": 0.59, "rev-vdW-DF2": 0.58, "RPBE": 0.82}, {"member": "SiCl₄(g) → SiCl₃* + Cl*", "r²SCAN+rVV10": 0.38, "HSE06-D3(BJ)": 0.35, "rev-vdW-DF2": 0.17, "RPBE": 0.44}, {"member": "SiHCl₃(g) → SiHCl₂* + Cl*", "r²SCAN+rVV10": 0.27, "HSE06-D3(BJ)": 0.24, "rev-vdW-DF2": 0.09, "RPBE": 0.2}, {"member": "SiH₂Cl₂(g) → SiH₂Cl* + Cl*", "r²SCAN+rVV10": 0.08, "HSE06-D3(BJ)": 0.07, "rev-vdW-DF2": 0.14, "RPBE": 0.19}, {"member": "SiH₃CH₃(g) → SiH₃* + CH₃*", "r²SCAN+rVV10": 1.11, "HSE06-D3(BJ)": 1.09, "rev-vdW-DF2": 1.17, "RPBE": 1.1}, {"member": "SiH₃Cl(g) → SiH₃* + Cl*", "r²SCAN+rVV10": 0.28, "HSE06-D3(BJ)": 0.3, "rev-vdW-DF2": 0.32, "RPBE": 0.19}, {"member": "Si₂H₆(g) → SiH₃* + SiH₃*", "r²SCAN+rVV10": 0.33, "HSE06-D3(BJ)": 0.37, "rev-vdW-DF2": 0.38, "RPBE": 0.44}, {"member": "Si₃H₈(g) → Si₂H₅* + SiH₃*", "note": "Its own record lists a doubt. Its reaction energy is for the product in which Si₂H₅ goes to the Ge atom and SiH₃ to the Si atom, and its other values are for a path on which Si₂H₅ goes to the Si atom and SiH₃ to the Ge atom.", "r²SCAN+rVV10": 0.31, "HSE06-D3(BJ)": 0.37, "rev-vdW-DF2": 0.33, "RPBE": 0.41}, {"member": "SnCl₄(g) → SnCl₃* + Cl*", "note": "A path with no barrier was found."}], "agreement": {"margin": 0.03, "all methods but RPBE": {"on_each_member's_sign": {"agree": 9, "disagree": 0}, "on_each_pair's_order": {"agree": 26, "disagree": 5, "too_close_to_tell": 5}}, "all methods": {"on_each_member's_sign": {"agree": 9, "disagree": 0}, "on_each_pair's_order": {"agree": 21, "disagree": 7, "too_close_to_tell": 8}}, "HSE06-D3(BJ) against r²SCAN+rVV10": {"on_each_member's_sign": {"agree": 9, "disagree": 0}, "on_each_pair's_order": {"agree": 30, "disagree": 0, "too_close_to_tell": 6}, "mean_difference": 0.01, "mean_absolute_difference_as_percent_of_the_mean_size": 7.7, "mean_absolute_difference_in_changes_between_members_as_percent_of_their_mean_size": 13.0}, "rev-vdW-DF2 against r²SCAN+rVV10": {"on_each_member's_sign": {"agree": 9, "disagree": 0}, "on_each_pair's_order": {"agree": 26, "disagree": 5, "too_close_to_tell": 5}, "mean_difference": -0.0267, "mean_absolute_difference_as_percent_of_the_mean_size": 20.5, "mean_absolute_difference_in_changes_between_members_as_percent_of_their_mean_size": 38.2}, "RPBE against r²SCAN+rVV10": {"on_each_member's_sign": {"agree": 9, "disagree": 0}, "on_each_pair's_order": {"agree": 24, "disagree": 2, "too_close_to_tell": 10}, "mean_difference": 0.0767, "mean_absolute_difference_as_percent_of_the_mean_size": 29.3, "mean_absolute_difference_in_changes_between_members_as_percent_of_their_mean_size": 46.1}}}, {"quantity": "the largest rise on the whole way from the reactants to the products, any desorption included, in eV", "methods_and_checks": ["Plane-wave PAW DFT on slabs in the DFT code, with no zero-point terms. A learned potential proposed the structures, r²SCAN+rVV10 converged them, and any other method is a single point on those. This sort of step missed our check against measurements. Against 3 measured activation energies of hydrides' and HCl's sticking on Si(001) and Ge(001), with zero-point terms added and the lowest of our mechanisms for each, r²SCAN+rVV10 was off by 0.33 eV on average (98% of their mean size), and too low in each. On the same structures the error was 0.26 eV (77%) in HSE06-D3(BJ), 0.21 eV (62%) in rev-vdW-DF2, 0.19 eV (57%) in RPBE. An apparent activation energy of sticking is only a rough measure of the saddle's energy from the gas. RPBE has no dispersion term, so can put a state that dispersion binds, as it does a large adsorbed molecule, far too high. The methods' agreement is therefore also counted without it."], "members": [{"member": "BCl₃(g) → BCl₂* + Cl*", "note": "No saddle was found.", "r²SCAN+rVV10": 0.0}, {"member": "Ga(CH₃)₃(g) → Ga(CH₃)₂* + CH₃*", "note": "A path with no barrier was found. The rise from the adsorbed complex is unknown."}, {"member": "GaCl₃(g) → GaCl₂* + Cl*", "note": "No saddle was found. Its own record lists a doubt.", "r²SCAN+rVV10": 0.0}, {"member": "GeCl₄(g) → GeCl₃* + Cl*", "note": "Its own record lists a doubt. Its reaction energy is for the product in which GeCl₃ goes to the Ge atom and Cl to the Si atom, and its other values are for a path on which GeCl₃ goes to the Si atom and Cl to the Ge atom.", "r²SCAN+rVV10": 0.19, "HSE06-D3(BJ)": 0.23, "rev-vdW-DF2": 0.1, "RPBE": 0.64}, {"member": "Ge₂H₆(g) → GeH₃* + GeH₃*", "r²SCAN+rVV10": 0.57, "HSE06-D3(BJ)": 0.59, "rev-vdW-DF2": 0.58, "RPBE": 0.82}, {"member": "SiCl₄(g) → SiCl₃* + Cl*", "r²SCAN+rVV10": 0.38, "HSE06-D3(BJ)": 0.35, "rev-vdW-DF2": 0.17, "RPBE": 0.65}, {"member": "SiHCl₃(g) → SiHCl₂* + Cl*", "r²SCAN+rVV10": 0.27, "HSE06-D3(BJ)": 0.24, "rev-vdW-DF2": 0.09, "RPBE": 0.45}, {"member": "SiH₂Cl₂(g) → SiH₂Cl* + Cl*", "r²SCAN+rVV10": 0.08, "HSE06-D3(BJ)": 0.07, "rev-vdW-DF2": 0.14, "RPBE": 0.24}, {"member": "SiH₃CH₃(g) → SiH₃* + CH₃*", "r²SCAN+rVV10": 1.11, "HSE06-D3(BJ)": 1.09, "rev-vdW-DF2": 1.17, "RPBE": 1.1}, {"member": "SiH₃Cl(g) → SiH₃* + Cl*", "r²SCAN+rVV10": 0.28, "HSE06-D3(BJ)": 0.3, "rev-vdW-DF2": 0.32, "RPBE": 0.34}, {"member": "Si₂H₆(g) → SiH₃* + SiH₃*", "r²SCAN+rVV10": 0.33, "HSE06-D3(BJ)": 0.37, "rev-vdW-DF2": 0.38, "RPBE": 0.53}, {"member": "Si₃H₈(g) → Si₂H₅* + SiH₃*", "note": "Its own record lists a doubt. Its reaction energy is for the product in which Si₂H₅ goes to the Ge atom and SiH₃ to the Si atom, and its other values are for a path on which Si₂H₅ goes to the Si atom and SiH₃ to the Ge atom.", "r²SCAN+rVV10": 0.31, "HSE06-D3(BJ)": 0.37, "rev-vdW-DF2": 0.33, "RPBE": 0.47}, {"member": "SnCl₄(g) → SnCl₃* + Cl*", "note": "A path with no barrier was found. The rise from the adsorbed complex is unknown."}], "agreement": {"margin": 0.03, "all methods but RPBE": {"on_each_member's_sign": {"agree": 9, "disagree": 0}, "on_each_pair's_order": {"agree": 26, "disagree": 5, "too_close_to_tell": 5}}, "all methods": {"on_each_member's_sign": {"agree": 9, "disagree": 0}, "on_each_pair's_order": {"agree": 21, "disagree": 10, "too_close_to_tell": 5}}, "HSE06-D3(BJ) against r²SCAN+rVV10": {"on_each_member's_sign": {"agree": 9, "disagree": 0}, "on_each_pair's_order": {"agree": 30, "disagree": 0, "too_close_to_tell": 6}, "mean_difference": 0.01, "mean_absolute_difference_as_percent_of_the_mean_size": 7.7, "mean_absolute_difference_in_changes_between_members_as_percent_of_their_mean_size": 13.0}, "rev-vdW-DF2 against r²SCAN+rVV10": {"on_each_member's_sign": {"agree": 9, "disagree": 0}, "on_each_pair's_order": {"agree": 26, "disagree": 5, "too_close_to_tell": 5}, "mean_difference": -0.0267, "mean_absolute_difference_as_percent_of_the_mean_size": 20.5, "mean_absolute_difference_in_changes_between_members_as_percent_of_their_mean_size": 38.2}, "RPBE against r²SCAN+rVV10": {"on_each_member's_sign": {"agree": 9, "disagree": 0}, "on_each_pair's_order": {"agree": 27, "disagree": 4, "too_close_to_tell": 5}, "mean_difference": 0.191, "mean_absolute_difference_as_percent_of_the_mean_size": 49.4, "mean_absolute_difference_in_changes_between_members_as_percent_of_their_mean_size": 48.6}}}, {"quantity": "the saddle's energy from the gas, in eV", "methods_and_checks": ["Plane-wave PAW DFT on slabs in the DFT code, with no zero-point terms. A learned potential proposed the structures, r²SCAN+rVV10 converged them, and any other method is a single point on those. This sort of step missed our check against measurements. Against 3 measured activation energies of hydrides' and HCl's sticking on Si(001) and Ge(001), with zero-point terms added and the lowest of our mechanisms for each, r²SCAN+rVV10 was off by 0.33 eV on average (98% of their mean size), and too low in each. On the same structures the error was 0.26 eV (77%) in HSE06-D3(BJ), 0.21 eV (62%) in rev-vdW-DF2, 0.19 eV (57%) in RPBE. An apparent activation energy of sticking is only a rough measure of the saddle's energy from the gas. RPBE has no dispersion term, so can put a state that dispersion binds, as it does a large adsorbed molecule, far too high. The methods' agreement is therefore also counted without it."], "members": [{"member": "BCl₃(g) → BCl₂* + Cl*", "note": "A path with no barrier was found."}, {"member": "Ga(CH₃)₃(g) → Ga(CH₃)₂* + CH₃*", "note": "A path with no barrier was found."}, {"member": "GaCl₃(g) → GaCl₂* + Cl*", "note": "A path with no barrier was found."}, {"member": "GeCl₄(g) → GeCl₃* + Cl*", "note": "Its own record lists a doubt. Its reaction energy is for the product in which GeCl₃ goes to the Ge atom and Cl to the Si atom, and its other values are for a path on which GeCl₃ goes to the Si atom and Cl to the Ge atom.", "r²SCAN+rVV10": -0.19, "HSE06-D3(BJ)": -0.32, "rev-vdW-DF2": -0.31, "RPBE": 0.64}, {"member": "Ge₂H₆(g) → GeH₃* + GeH₃*", "r²SCAN+rVV10": 0.02, "HSE06-D3(BJ)": -0.13, "rev-vdW-DF2": -0.14, "RPBE": 0.71}, {"member": "SiCl₄(g) → SiCl₃* + Cl*", "r²SCAN+rVV10": 0.04, "HSE06-D3(BJ)": -0.14, "rev-vdW-DF2": -0.17, "RPBE": 0.65}, {"member": "SiHCl₃(g) → SiHCl₂* + Cl*", "r²SCAN+rVV10": -0.13, "HSE06-D3(BJ)": -0.35, "rev-vdW-DF2": -0.33, "RPBE": 0.45}, {"member": "SiH₂Cl₂(g) → SiH₂Cl* + Cl*", "r²SCAN+rVV10": -0.35, "HSE06-D3(BJ)": -0.54, "rev-vdW-DF2": -0.5, "RPBE": 0.24}, {"member": "SiH₃CH₃(g) → SiH₃* + CH₃*", "r²SCAN+rVV10": 0.61, "HSE06-D3(BJ)": 0.46, "rev-vdW-DF2": 0.5, "RPBE": 1.09}, {"member": "SiH₃Cl(g) → SiH₃* + Cl*", "r²SCAN+rVV10": -0.18, "HSE06-D3(BJ)": -0.36, "rev-vdW-DF2": -0.34, "RPBE": 0.34}, {"member": "Si₂H₆(g) → SiH₃* + SiH₃*", "r²SCAN+rVV10": -0.14, "HSE06-D3(BJ)": -0.29, "rev-vdW-DF2": -0.29, "RPBE": 0.53}, {"member": "Si₃H₈(g) → Si₂H₅* + SiH₃*", "note": "Its own record lists a doubt. Its reaction energy is for the product in which Si₂H₅ goes to the Ge atom and SiH₃ to the Si atom, and its other values are for a path on which Si₂H₅ goes to the Si atom and SiH₃ to the Ge atom.", "r²SCAN+rVV10": -0.33, "HSE06-D3(BJ)": -0.52, "rev-vdW-DF2": -0.5, "RPBE": 0.47}, {"member": "SnCl₄(g) → SnCl₃* + Cl*", "note": "A path with no barrier was found."}], "agreement": {"margin": 0.03, "all methods but RPBE": {"on_each_member's_sign": {"agree": 7, "disagree": 1, "too_close_to_tell": 1}, "on_each_pair's_order": {"agree": 29, "disagree": 0, "too_close_to_tell": 7}}, "all methods": {"on_each_member's_sign": {"agree": 1, "disagree": 8}, "on_each_pair's_order": {"agree": 26, "disagree": 3, "too_close_to_tell": 7}}, "HSE06-D3(BJ) against r²SCAN+rVV10": {"on_each_member's_sign": {"agree": 7, "disagree": 1, "too_close_to_tell": 1}, "on_each_pair's_order": {"agree": 29, "disagree": 0, "too_close_to_tell": 7}, "mean_difference": -0.171, "mean_absolute_difference_as_percent_of_the_mean_size": 77.4, "mean_absolute_difference_in_changes_between_members_as_percent_of_their_mean_size": 10.9}, "rev-vdW-DF2 against r²SCAN+rVV10": {"on_each_member's_sign": {"agree": 7, "disagree": 1, "too_close_to_tell": 1}, "on_each_pair's_order": {"agree": 29, "disagree": 0, "too_close_to_tell": 7}, "mean_difference": -0.159, "mean_absolute_difference_as_percent_of_the_mean_size": 71.9, "mean_absolute_difference_in_changes_between_members_as_percent_of_their_mean_size": 12.7}, "RPBE against r²SCAN+rVV10": {"on_each_member's_sign": {"agree": 2, "disagree": 6, "too_close_to_tell": 1}, "on_each_pair's_order": {"agree": 27, "disagree": 3, "too_close_to_tell": 6}, "mean_difference": 0.641, "mean_absolute_difference_as_percent_of_the_mean_size": 289.9, "mean_absolute_difference_in_changes_between_members_as_percent_of_their_mean_size": 46.9}}}, {"quantity": "the reaction energy, in eV", "methods_and_checks": ["Plane-wave PAW DFT on slabs in the DFT code, with no zero-point terms. A learned potential proposed the structures, r²SCAN+rVV10 converged them, and any other method is a single point on those. This sort of step missed our check against measurements. Against 3 measured activation energies of hydrides' and HCl's sticking on Si(001) and Ge(001), with zero-point terms added and the lowest of our mechanisms for each, r²SCAN+rVV10 was off by 0.33 eV on average (98% of their mean size), and too low in each. On the same structures the error was 0.26 eV (77%) in HSE06-D3(BJ), 0.21 eV (62%) in rev-vdW-DF2, 0.19 eV (57%) in RPBE. An apparent activation energy of sticking is only a rough measure of the saddle's energy from the gas. RPBE has no dispersion term, so can put a state that dispersion binds, as it does a large adsorbed molecule, far too high. The methods' agreement is therefore also counted without it."], "members": [{"member": "BCl₃(g) → BCl₂* + Cl*", "r²SCAN+rVV10": -2.29, "HSE06-D3(BJ)": -2.44, "rev-vdW-DF2": -2.22, "RPBE": -1.55}, {"member": "Ga(CH₃)₃(g) → Ga(CH₃)₂* + CH₃*", "r²SCAN+rVV10": -2.86, "HSE06-D3(BJ)": -3.01, "rev-vdW-DF2": -2.78, "RPBE": -2.05}, {"member": "GaCl₃(g) → GaCl₂* + Cl*", "note": "Its own record lists a doubt.", "r²SCAN+rVV10": -2.85, "HSE06-D3(BJ)": -3.05, "rev-vdW-DF2": -2.81, "RPBE": -2.08}, {"member": "GeCl₄(g) → GeCl₃* + Cl*", "note": "Its own record lists a doubt. Its reaction energy is for the product in which GeCl₃ goes to the Ge atom and Cl to the Si atom, and its other values are for a path on which GeCl₃ goes to the Si atom and Cl to the Ge atom.", "r²SCAN+rVV10": -3.17, "HSE06-D3(BJ)": -3.42, "rev-vdW-DF2": -3.16, "RPBE": -2.2}, {"member": "Ge₂H₆(g) → GeH₃* + GeH₃*", "r²SCAN+rVV10": -2.57, "HSE06-D3(BJ)": -2.83, "rev-vdW-DF2": -2.51, "RPBE": -1.85}, {"member": "SiCl₄(g) → SiCl₃* + Cl*", "r²SCAN+rVV10": -2.45, "HSE06-D3(BJ)": -2.73, "rev-vdW-DF2": -2.44, "RPBE": -1.6}, {"member": "SiHCl₃(g) → SiHCl₂* + Cl*", "r²SCAN+rVV10": -2.4, "HSE06-D3(BJ)": -2.67, "rev-vdW-DF2": -2.38, "RPBE": -1.59}, {"member": "SiH₂Cl₂(g) → SiH₂Cl* + Cl*", "r²SCAN+rVV10": -2.36, "HSE06-D3(BJ)": -2.59, "rev-vdW-DF2": -2.33, "RPBE": -1.61}, {"member": "SiH₃CH₃(g) → SiH₃* + CH₃*", "r²SCAN+rVV10": -2.32, "HSE06-D3(BJ)": -2.5, "rev-vdW-DF2": -2.27, "RPBE": -1.73}, {"member": "SiH₃Cl(g) → SiH₃* + Cl*", "r²SCAN+rVV10": -2.37, "HSE06-D3(BJ)": -2.56, "rev-vdW-DF2": -2.33, "RPBE": -1.8}, {"member": "Si₂H₆(g) → SiH₃* + SiH₃*", "r²SCAN+rVV10": -2.57, "HSE06-D3(BJ)": -2.81, "rev-vdW-DF2": -2.51, "RPBE": -1.85}, {"member": "Si₃H₈(g) → Si₂H₅* + SiH₃*", "note": "Its own record lists a doubt. Its reaction energy is for the product in which Si₂H₅ goes to the Ge atom and SiH₃ to the Si atom, and its other values are for a path on which Si₂H₅ goes to the Si atom and SiH₃ to the Ge atom.", "r²SCAN+rVV10": -2.67, "HSE06-D3(BJ)": -2.95, "rev-vdW-DF2": -2.63, "RPBE": -1.84}, {"member": "SnCl₄(g) → SnCl₃* + Cl*", "r²SCAN+rVV10": -3.27, "HSE06-D3(BJ)": -3.56, "rev-vdW-DF2": -3.26, "RPBE": -2.28}], "agreement": {"margin": 0.03, "all methods but RPBE": {"on_each_member's_sign": {"agree": 13, "disagree": 0}, "on_each_pair's_order": {"agree": 73, "disagree": 0, "too_close_to_tell": 5}}, "all methods": {"on_each_member's_sign": {"agree": 13, "disagree": 0}, "on_each_pair's_order": {"agree": 64, "disagree": 5, "too_close_to_tell": 9}}, "HSE06-D3(BJ) against r²SCAN+rVV10": {"on_each_member's_sign": {"agree": 13, "disagree": 0}, "on_each_pair's_order": {"agree": 73, "disagree": 0, "too_close_to_tell": 5}, "mean_difference": -0.228, "mean_absolute_difference_as_percent_of_the_mean_size": 8.7, "mean_absolute_difference_in_changes_between_members_as_percent_of_their_mean_size": 16.0}, "rev-vdW-DF2 against r²SCAN+rVV10": {"on_each_member's_sign": {"agree": 13, "disagree": 0}, "on_each_pair's_order": {"agree": 73, "disagree": 0, "too_close_to_tell": 5}, "mean_difference": 0.04, "mean_absolute_difference_as_percent_of_the_mean_size": 1.5, "mean_absolute_difference_in_changes_between_members_as_percent_of_their_mean_size": 7.6}, "RPBE against r²SCAN+rVV10": {"on_each_member's_sign": {"agree": 13, "disagree": 0}, "on_each_pair's_order": {"agree": 64, "disagree": 4, "too_close_to_tell": 10}, "mean_difference": 0.778, "mean_absolute_difference_as_percent_of_the_mean_size": 29.6, "mean_absolute_difference_in_changes_between_members_as_percent_of_their_mean_size": 38.4}}}, {"quantity": "the adsorption energy, in eV", "methods_and_checks": ["Plane-wave PAW DFT on slabs in the DFT code, with no zero-point terms. A learned potential proposed the structures, r²SCAN+rVV10 converged them, and any other method is a single point on those. This sort of step missed our check against measurements. Against 3 measured activation energies of hydrides' and HCl's sticking on Si(001) and Ge(001), with zero-point terms added and the lowest of our mechanisms for each, r²SCAN+rVV10 was off by 0.33 eV on average (98% of their mean size), and too low in each. On the same structures the error was 0.26 eV (77%) in HSE06-D3(BJ), 0.21 eV (62%) in rev-vdW-DF2, 0.19 eV (57%) in RPBE. An apparent activation energy of sticking is only a rough measure of the saddle's energy from the gas. RPBE has no dispersion term, so can put a state that dispersion binds, as it does a large adsorbed molecule, far too high. The methods' agreement is therefore also counted without it."], "members": [{"member": "Ga(CH₃)₃(g) → Ga(CH₃)₂* + CH₃*", "r²SCAN+rVV10": -0.77, "HSE06-D3(BJ)": -0.87, "rev-vdW-DF2": -0.88, "RPBE": -0.03}, {"member": "GeCl₄(g) → GeCl₃* + Cl*", "note": "Its own record lists a doubt. Its reaction energy is for the product in which GeCl₃ goes to the Ge atom and Cl to the Si atom, and its other values are for a path on which GeCl₃ goes to the Si atom and Cl to the Ge atom.", "r²SCAN+rVV10": -0.38, "HSE06-D3(BJ)": -0.55, "rev-vdW-DF2": -0.41, "RPBE": 0.22}, {"member": "Ge₂H₆(g) → GeH₃* + GeH₃*", "r²SCAN+rVV10": -0.55, "HSE06-D3(BJ)": -0.72, "rev-vdW-DF2": -0.72, "RPBE": -0.11}, {"member": "SiCl₄(g) → SiCl₃* + Cl*", "r²SCAN+rVV10": -0.34, "HSE06-D3(BJ)": -0.49, "rev-vdW-DF2": -0.34, "RPBE": 0.2}, {"member": "SiHCl₃(g) → SiHCl₂* + Cl*", "r²SCAN+rVV10": -0.4, "HSE06-D3(BJ)": -0.59, "rev-vdW-DF2": -0.42, "RPBE": 0.25}, {"member": "SiH₂Cl₂(g) → SiH₂Cl* + Cl*", "r²SCAN+rVV10": -0.43, "HSE06-D3(BJ)": -0.61, "rev-vdW-DF2": -0.64, "RPBE": 0.04}, {"member": "SiH₃CH₃(g) → SiH₃* + CH₃*", "r²SCAN+rVV10": -0.5, "HSE06-D3(BJ)": -0.63, "rev-vdW-DF2": -0.67, "RPBE": -0.01}, {"member": "SiH₃Cl(g) → SiH₃* + Cl*", "r²SCAN+rVV10": -0.46, "HSE06-D3(BJ)": -0.66, "rev-vdW-DF2": -0.66, "RPBE": 0.16}, {"member": "Si₂H₆(g) → SiH₃* + SiH₃*", "r²SCAN+rVV10": -0.47, "HSE06-D3(BJ)": -0.66, "rev-vdW-DF2": -0.67, "RPBE": 0.09}, {"member": "Si₃H₈(g) → Si₂H₅* + SiH₃*", "note": "Its own record lists a doubt. Its reaction energy is for the product in which Si₂H₅ goes to the Ge atom and SiH₃ to the Si atom, and its other values are for a path on which Si₂H₅ goes to the Si atom and SiH₃ to the Ge atom.", "r²SCAN+rVV10": -0.64, "HSE06-D3(BJ)": -0.89, "rev-vdW-DF2": -0.83, "RPBE": 0.06}, {"member": "SnCl₄(g) → SnCl₃* + Cl*", "r²SCAN+rVV10": -0.38, "HSE06-D3(BJ)": -0.57, "rev-vdW-DF2": -0.65, "RPBE": 0.17}], "agreement": {"margin": 0.03, "all methods but RPBE": {"on_each_member's_sign": {"agree": 11, "disagree": 0}, "on_each_pair's_order": {"agree": 40, "disagree": 0, "too_close_to_tell": 15}}, "all methods": {"on_each_member's_sign": {"agree": 1, "disagree": 8, "too_close_to_tell": 2}, "on_each_pair's_order": {"agree": 31, "disagree": 6, "too_close_to_tell": 18}}, "HSE06-D3(BJ) against r²SCAN+rVV10": {"on_each_member's_sign": {"agree": 11, "disagree": 0}, "on_each_pair's_order": {"agree": 45, "disagree": 0, "too_close_to_tell": 10}, "mean_difference": -0.175, "mean_absolute_difference_as_percent_of_the_mean_size": 36.1, "mean_absolute_difference_in_changes_between_members_as_percent_of_their_mean_size": 30.7}, "rev-vdW-DF2 against r²SCAN+rVV10": {"on_each_member's_sign": {"agree": 11, "disagree": 0}, "on_each_pair's_order": {"agree": 41, "disagree": 0, "too_close_to_tell": 14}, "mean_difference": -0.143, "mean_absolute_difference_as_percent_of_the_mean_size": 29.5, "mean_absolute_difference_in_changes_between_members_as_percent_of_their_mean_size": 71.6}, "RPBE against r²SCAN+rVV10": {"on_each_member's_sign": {"agree": 1, "disagree": 8, "too_close_to_tell": 2}, "on_each_pair's_order": {"agree": 37, "disagree": 5, "too_close_to_tell": 13}, "mean_difference": 0.578, "mean_absolute_difference_as_percent_of_the_mean_size": 119.5, "mean_absolute_difference_in_changes_between_members_as_percent_of_their_mean_size": 78.9}}}]}